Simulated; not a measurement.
{"case": "P in place of Ge at the interface of TiGe₂(010) on Ge(001)", "method": "The results below are calculated by density functional theory, and not measured. Each follows the name of its functional. The learned potential PET-MAD relaxed 288 starting structures. From its lowest and displacements of the best, r²SCAN in our DFT code (PAW, 500 eV, Gaussian smearing of 0.1 eV) relaxed 31 to 0.02 eV/Å on a shifted 3×3 k-mesh, and gave the listed sites' values on 5×5. The slab has a dipole correction. Its two ends are held, at the distance that PET-MAD's relaxation or else the clean cell gave, unless r²SCAN's stress across it was over 0.3 GPa and so reset that. HSE06, also in our DFT code, ran on the whole cell at r²SCAN's structures. Its value is its difference from r²SCAN on 2×2, added to r²SCAN's. Taking that on 2×2 with another shift instead moves the energies and shifts that are given by up to 0.02 eV. For 5 of HSE06's sites our DFT code warned that a state with a gap or unpaired electrons might lie lower, which wasn't pursued. Band edges are the bulk crystal's in the same functional, placed in the cell by the potential at its atoms. A site has spin only where a moment is given. Nothing has spin–orbit coupling.", "check_against_measurements": "This method failed its check against measurements: r²SCAN missed 14 segregation and partition energies at silicides and germanides by 0.46 eV (root mean square), against 0.28 eV for guessing zero, though nearly all of those rest on one study each and about half weren't at equilibrium. Its shifts at the lowest site missed 22 measured changes in the effective barrier, mostly at unknown densities of dopant, by 0.26 eV, against 0.29 eV for guessing no change, and had the right sign for only 11 of the 15 that were 0.1 eV or more. No measurement tested the segregation energy from the semiconductor's interior, which site is lowest, the barriers themselves, or any value in HSE06 or at the lower density.", "numerical_checks": "In 24 cases at contacts, r²SCAN single points in VASP came within 0.08 eV of our DFT code's for one segregation energy each and any shift, and a finer k-mesh moved those by up to 0.04 eV. A longer search found no lower site for that energy but for a form of Se in Si that only a dense sheet can take. A slab thinner by a fifth moved four dopants' energies at one contact by up to 0.07 eV from the semiconductor's interior and 0.13 eV from the metal's.", "limits": "This is one ordered interface at 0 K, with one dopant atom in each cell. It has no steps, dislocations, vacancies, clusters or second phases, which can dominate a real sample, and nothing tests whether so much of the dopant would dissolve.", "interface": "Calculated figures here are r²SCAN's, unless another method is named. TiGe₂ (C54, space group Fddd, with a = 8.62, b = 5.04 and c = 8.75 Å before straining) is laid with its (010) face on Ge(001), and its [1 0 0] direction along the semiconductor's [3 1 0]. The semiconductor has r²SCAN's own lattice, and the contact is strained to fit it, by +4.1% along that direction and +2.6% across it. That leaves it under a mean tension of 5.4 GPa, which a relaxed film lacks. That stress lowers a dopant's energy inside the contact by about 0.17 eV for each 5 Å³ that it adds, and does the opposite for one that shrinks the crystal. This orientation was picked because it fits a small cell, and needn't be the one in which a real film grows. The Ge ends in a plane of 5 Ge, with 1 bond between those atoms. The next plane has 2 Ge and 1 Ti, and the one over it 3 Ge and 2 Ti. At the interface, 3 Ge and 1 Ti lie off the contact's own sites, and are counted with it. The bonds from the semiconductor to the contact, up to 1.2 times the sum of the covalent radii, are 10 Ge–Ti of 2.63 to 3.35 Å and 5 Ge–Ge of 2.53 to 2.79 Å. The slab has 30 Å of the semiconductor under 16 Å of the contact. The contact's far face is held on the strained crystal's sites, and is covered by 2 hydrogen atoms, since it turned magnetic when bare. The clean slab is calculated without spin, though r²SCAN would give that face moments of up to 0.3 μB an atom. Hydrogen closes every bond of the semiconductor's far face. The learned potential PET-MAD searched over where each crystal ends and how the two lie, with single atoms of Ti and Ge added or removed, and r²SCAN relaxed 10 of its lowest structures. The lowest of those was taken. Short anneals with that potential then found no lower arrangement of the same atoms. The search may have missed a lower structure, and kept only abrupt ones, so any mixing or further reaction of the two crystals is left out. The structure wasn't compared with a measured one.", "definitions": "The segregation energy is that of the cell with P on the lowest site found at the interface, less that with it on the lowest found in one side's interior, both in place of Ge. It is negative where the dopant prefers the interface, which reaches from about 3.7 Å under the boundary to 3.3 Å over it. The boundary is the height at which Ge, below, meets TiGe₂. The energies in sites count from that lowest site at the interface. Every cell is neutral and has one dopant, so in an interior too the dopants form a sheet. Its carriers can pass to the other side, 1 to 2 nm away, so that reference isn't a bulk crystal's at a set Fermi level. The shift is the doped cell's barrier for electrons less the clean cell's, from the electrostatic potential at the deep atoms of each side, so that it includes any band bending in the first 1 to 2 nm. The barrier for holes changes by as much the other way. A barrier lies between the Fermi level and a band edge of bulk Ge, and is negative where the Fermi level is in that band. P was also tried in place of Ti or as an interstitial, with DFT only where the potential put that near the lowest. Sites that replace different atoms are compared at the chemical potentials that the crystals Ge and TiGe₂ set.", "warnings": ["In r²SCAN the fit leaves TiGe₂ under a mean tension of 5.4 GPa, which can move a misfitting dopant's energy there by tenths of an eV from a relaxed film's.", "There is no value at a lower density, so how far the results are from a lone dopant's is untested.", "Some of these results are doubtful; see the notes after them."], "dopant_density_in_1e14_per_cm2": 1.24, "segregation_energy_eV": {"from the interior of Ge": {"r2SCAN": -1.45, "HSE06": -1.51}, "from the interior of TiGe₂": {"r2SCAN": -0.4, "HSE06": -0.45}}, "electron_barrier_shift_eV": {"r2SCAN": -0.01, "HSE06": -0.02}, "lowest_site_at_the_interface": {"relaxed_in": "r2SCAN", "place": "the first atomic layer of TiGe₂", "sort": "in place of Ge", "height_over_the_boundary_A": 0.5, "neighbours": "2 Ge at 2.41 to 2.49 Å and 3 Ti at 2.45 to 2.58 Å", "replaces_atom": 151}, "partition_energy_eV": {"inside TiGe₂ less inside Ge": {"r2SCAN": -1.04, "HSE06": -1.06}}, "barriers_eV": {"r2SCAN": {"clean": {"for electrons": 0.32, "for holes": 0.03}, "doped": {"for electrons": 0.31, "for holes": 0.04}}, "HSE06": {"clean": {"for electrons": 0.59, "for holes": 0.16}, "doped": {"for electrons": 0.57, "for holes": 0.18}}}, "sites": [{"relaxed_in": "r2SCAN", "place": "the interior of Ge", "sort": "in place of Ge", "height_over_the_boundary_A": -16.1, "neighbours": "4 Ge at 2.43 Å", "replaces_atom": 49, "counts_as_the_interface": false, "energy_eV": {"r2SCAN": 1.45, "HSE06": 1.51}, "raises_the_upper_ends_levels_against_the_lowers_by_eV": {"r2SCAN": 0.64}}, {"relaxed_in": "r2SCAN", "place": "the seventh atomic layer of Ge", "sort": "in place of Ge", "height_over_the_boundary_A": -9.1, "neighbours": "4 Ge at 2.42 to 2.44 Å", "replaces_atom": 54, "counts_as_the_interface": false, "energy_eV": {"r2SCAN": 1.22}, "raises_the_upper_ends_levels_against_the_lowers_by_eV": {"r2SCAN": 0.54}}, {"relaxed_in": "r2SCAN", "place": "the third atomic layer of Ge", "sort": "in place of Ge", "height_over_the_boundary_A": -3.5, "neighbours": "4 Ge at 2.37 to 2.40 Å", "replaces_atom": 98, "counts_as_the_interface": true, "energy_eV": {"r2SCAN": 0.62, "HSE06": 0.61}, "electron_barrier_shift_eV": {"r2SCAN": -0.24, "HSE06": -0.3}}, {"relaxed_in": "r2SCAN", "place": "the first atomic layer of Ge", "sort": "in place of Ge", "height_over_the_boundary_A": -0.6, "neighbours": "3 Ge at 2.37 to 2.43 Å and 1 Ti at 2.63 Å", "replaces_atom": 105, "counts_as_the_interface": true, "energy_eV": {"r2SCAN": 0.37}, "electron_barrier_shift_eV": {"r2SCAN": -0.08}}, {"relaxed_in": "r2SCAN", "place": "the first atomic layer of TiGe₂", "sort": "in place of Ge", "height_over_the_boundary_A": 0.5, "neighbours": "2 Ge at 2.41 to 2.49 Å and 3 Ti at 2.45 to 2.58 Å", "replaces_atom": 151, "counts_as_the_interface": true, "energy_eV": {"r2SCAN": 0.0, "HSE06": 0.0}, "electron_barrier_shift_eV": {"r2SCAN": -0.01, "HSE06": -0.02}}, {"relaxed_in": "r2SCAN", "place": "the second atomic layer of TiGe₂", "sort": "in place of Ge", "height_over_the_boundary_A": 1.6, "neighbours": "4 Ti at 2.37 to 2.75 Å and 1 Ge at 2.74 Å", "replaces_atom": 123, "counts_as_the_interface": true, "energy_eV": {"r2SCAN": 0.17}, "electron_barrier_shift_eV": {"r2SCAN": 0.02}}, {"relaxed_in": "r2SCAN", "place": "the second atomic layer of TiGe₂", "sort": "in place of Ge", "height_over_the_boundary_A": 1.7, "neighbours": "4 Ti at 2.43 to 2.68 Å and 2 Ge at 2.63 to 2.67 Å", "replaces_atom": 124, "counts_as_the_interface": true, "energy_eV": {"r2SCAN": 0.1, "HSE06": 0.1}, "electron_barrier_shift_eV": {"r2SCAN": 0.02, "HSE06": 0.03}}, {"relaxed_in": "r2SCAN", "place": "the third atomic layer of TiGe₂", "sort": "in place of Ge", "height_over_the_boundary_A": 2.7, "neighbours": "3 Ge at 2.46 to 2.88 Å and 4 Ti at 2.46 to 2.91 Å", "replaces_atom": 125, "counts_as_the_interface": true, "energy_eV": {"r2SCAN": 0.18}, "electron_barrier_shift_eV": {"r2SCAN": 0.01}}, {"relaxed_in": "r2SCAN", "place": "the interior of TiGe₂", "sort": "in place of Ge", "height_over_the_boundary_A": 7.6, "neighbours": "5 Ti at 2.58 to 3.00 Å and 5 Ge at 2.65 to 2.97 Å", "replaces_atom": 154, "counts_as_the_interface": false, "energy_eV": {"r2SCAN": 0.41}}, {"relaxed_in": "r2SCAN", "place": "the interior of TiGe₂", "sort": "in place of Ge", "height_over_the_boundary_A": 8.9, "neighbours": "5 Ti at 2.56 to 2.92 Å and 2 Ge at 2.66 Å", "replaces_atom": 159, "counts_as_the_interface": false, "energy_eV": {"r2SCAN": 0.4, "HSE06": 0.45}}], "change_in_an_electrons_potential_energy": {"about": "In r²SCAN, with the dopant on that lowest site: the median over the other atoms in slices of 4 Å, against the deep atoms of Ge.", "height_over_the_boundary_A": [-30, -26, -22, -18, -14, -10, -6, -2, 2, 6, 10, 14, 16], "eV": [0.0, 0.0, 0.0, 0.0, 0.0, 0.0, 0.0, 0.0, -0.01, 0.01, 0.01, 0.01, 0.01]}, "structures": {"about": "Cartesian positions in Å, both relaxed in r²SCAN. The doped one has the lowest site at the interface, and began from PET-MAD's relaxed structure. Atoms count from 1.", "cell": [[4.013, 8.0261, 0.0], [-8.0261, 4.013, 0.0], [0.0, 0.0, 62.6344]], "boundary_z": 38.1, "held_atoms": [1, 2, 8, 9, 15, 16, 22, 23, 29, 30, 36, 37, 38, 39, 40, 41, 42, 43, 44, 45, 169, 172, 173, 174, 175, 176, 193, 196, 197, 198, 199, 200, 201, 202], "clean": ["Ge -4.317 3.997 7.883", "Ge -3.966 6.003 9.213", "Ge -1.964 1.995 10.626", "Ge -2.014 4.001 12.040", "Ge 4.006 8.014 13.456", "Ge -0.001 1.995 14.873", "Ge -2.007 10.021 16.292", "Ge -4.317 8.010 7.883", "Ge -3.966 10.017 9.213", "Ge -1.964 6.008 10.626", "Ge -2.014 8.014 12.040", "Ge -0.007 4.001 13.456", "Ge -0.001 6.008 14.874", "Ge -6.020 6.008 16.291", "Ge 3.709 8.010 7.883", "Ge 0.047 1.990 9.213", "Ge -1.964 10.021 10.626", "Ge -6.027 4.001 12.040", "Ge -0.007 8.014 13.456", "Ge -0.001 10.021 14.874", "Ge 2.006 6.008 16.291", "Ge -0.304 3.997 7.883", "Ge 0.047 6.003 9.213", "Ge -5.977 6.008 10.626", "Ge 1.999 4.001 12.040", "Ge -4.020 4.001 13.456", "Ge -4.014 6.008 14.874", "Ge -2.007 1.995 16.292", "Ge -0.304 8.010 7.883", "Ge -3.966 1.990 9.213", "Ge 2.049 6.008 10.626", "Ge 1.999 8.014 12.040", "Ge -4.020 8.014 13.456", "Ge -4.014 10.021 14.874", "Ge -2.007 6.008 16.291", "H -5.823 3.997 7.619", "H -3.665 3.997 6.500", "H -3.666 8.010 6.500", "H -5.823 8.010 7.619", "H 2.203 8.009 7.619", "H -7.678 3.997 6.500", "H 0.348 3.996 6.500", "H -1.811 3.996 7.618", "H -1.810 8.010 7.618", "H 0.349 8.010 6.500", "Ge -6.020 4.001 17.710", "Ge 0.000 8.014 19.128", "Ge 0.000 10.021 20.545", "Ge 2.007 6.007 21.965", "Ge 2.007 8.015 23.382", "Ge -4.010 8.015 24.800", "Ge -4.016 10.021 26.219", "Ge -2.008 6.006 27.638", "Ge -2.018 8.019 29.048", "Ge 0.001 4.002 30.498", "Ge -6.020 8.014 17.710", "Ge -4.013 4.002 19.128", "Ge -4.013 6.008 20.547", "Ge -2.007 1.995 21.964", "Ge -2.006 4.001 23.383", "Ge -4.014 12.027 24.801", "Ge 0.003 1.993 26.221", "Ge -2.008 10.024 27.632", "Ge -6.008 4.004 29.050", "Ge -0.017 8.014 30.459", "Ge 2.006 8.014 17.710", "Ge -4.014 8.014 19.128", "Ge -4.013 10.020 20.546", "Ge -2.005 6.008 21.965", "Ge -2.003 8.015 23.383", "Ge 0.000 4.000 24.803", "Ge 0.001 6.005 26.223", "Ge -6.013 6.011 27.638", "Ge -6.019 8.008 29.071", "Ge -4.001 3.992 30.476", "Ge -2.007 4.001 17.709", "Ge -4.013 12.027 19.128", "Ge 0.000 1.995 20.546", "Ge -2.005 10.020 21.964", "Ge -6.020 4.000 23.383", "Ge 0.003 8.013 24.804", "Ge 0.003 10.022 26.220", "Ge 2.006 6.001 27.644", "Ge 2.003 8.010 29.054", "Ge -4.011 8.012 30.490", "Ge -2.007 8.014 17.710", "Ge 0.000 4.001 19.128", "Ge 0.001 6.008 20.546", "Ge -6.020 6.007 21.965", "Ge -6.019 8.014 23.384", "Ge -4.013 4.001 24.800", "Ge -4.011 6.009 26.216", "Ge -2.003 1.994 27.640", "Ge -1.997 4.001 29.061", "Ge -4.005 12.033 30.455", "Ge -0.012 6.030 31.899", "Ge -6.019 6.008 33.293", "Ge 2.021 4.071 34.597", "Ge -4.032 3.972 36.150", "Ge -4.679 6.112 37.391", "Ge -0.001 10.005 31.891", "Ge 2.011 6.103 33.287", "Ge 2.022 8.025 34.861", "Ge -4.071 8.090 36.052", "Ge -3.947 9.937 37.687", "Ge -3.998 5.991 31.902", "Ge -2.025 1.942 33.332", "Ge -1.991 3.926 34.753", "Ge -7.962 3.998 36.287", "Ge 0.751 2.034 37.564", "Ge -4.007 10.044 31.882", "Ge -2.000 5.974 33.351", "Ge -2.002 8.006 34.742", "Ge 0.090 3.965 36.077", "Ge -0.496 5.888 37.532", "Ge -0.013 1.975 31.902", "Ge -2.004 10.008 33.308", "Ge -6.051 3.995 34.725", "Ge -0.050 8.008 36.244", "Ge -0.344 10.064 37.753", "Ti -0.014 3.881 39.415", "Ti -3.162 2.598 40.757", "Ge -3.361 7.160 39.473", "Ge -5.125 4.193 39.696", "Ge -3.938 11.233 40.814", "Ge -6.399 6.238 40.622", "Ti 1.880 7.693 42.160", "Ti -1.082 6.689 43.173", "Ge -5.523 3.022 42.038", "Ge -2.810 8.366 42.038", "Ge -5.832 7.307 43.230", "Ge -4.474 9.988 43.286", "Ti -0.130 3.659 44.441", "Ge -3.470 6.980 44.469", "Ge -4.815 4.372 44.485", "Ti -2.197 9.710 39.639", "Ti -5.111 8.637 40.775", "Ge 2.001 8.142 39.625", "Ge 1.743 5.841 38.697", "Ge -1.727 5.338 40.879", "Ge -0.437 8.145 40.802", "Ti -4.151 5.683 41.913", "Ti -7.201 4.676 43.215", "Ge 0.620 5.046 41.954", "Ge -0.767 2.286 41.853", "Ge 0.185 9.393 43.241", "Ge -2.478 3.963 43.213", "Ti -2.136 9.692 44.517", "Ge -1.471 0.998 44.505", "Ge 1.209 6.349 44.527", "Ge -1.886 2.265 38.481", "Ti -2.751 4.735 38.621", "Ti -3.149 2.679 45.737", "Ge -3.812 11.367 45.736", "Ge -6.510 6.018 45.738", "Ti 1.873 7.686 46.969", "Ti -1.136 6.676 48.206", "Ge -5.481 3.017 46.973", "Ge -2.818 8.325 46.977", "Ge -5.819 7.342 48.217", "Ge -4.470 10.018 48.205", "Ti -0.133 3.666 49.464", "Ti -3.140 2.665 50.707", "Ge -3.474 6.982 49.465", "Ge -4.813 4.366 49.461", "Ge -3.784 11.350 50.739", "Ge -6.511 6.014 50.738", "Ti 1.876 7.683 51.925", "Ti -1.133 6.675 53.171", "Ge -5.412 3.094 51.994", "Ge -2.873 8.256 52.000", "Ge -5.812 7.353 53.171", "Ge -4.481 10.014 53.172", "Ti -0.128 3.669 54.413", "Ge -3.476 7.004 54.413", "Ge -4.807 4.343 54.413", "Ti -5.145 8.658 45.739", "Ge -1.781 5.321 45.715", "Ge -0.474 8.031 45.747", "Ti -4.140 5.678 46.951", "Ti -7.155 4.675 48.215", "Ge 0.546 5.006 46.987", "Ge -0.812 2.326 46.987", "Ge 0.191 9.363 48.213", "Ge -2.468 4.010 48.212", "Ti -2.142 9.683 49.463", "Ti -5.145 8.686 50.708", "Ge -1.475 0.959 49.459", "Ge 1.210 6.379 49.458", "Ge -1.776 5.330 50.738", "Ge -0.495 8.020 50.738", "Ti -4.143 5.674 51.929", "Ti -7.153 4.669 53.171", "Ge 0.606 5.098 51.992", "Ge -0.866 2.237 51.996", "Ge 0.208 9.360 53.171", "Ge -2.475 3.995 53.172", "Ti -2.135 9.689 54.413", "Ge -1.470 0.984 54.413", "Ge 1.213 6.350 54.413", "H -0.134 3.675 56.134", "H -2.142 9.676 56.134"], "doped": ["Ge -4.317 3.997 7.882", "Ge -3.966 6.003 9.212", "Ge -1.964 1.986 10.626", "Ge -2.017 3.991 12.040", "Ge 4.002 8.000 13.457", "Ge -0.007 1.979 14.875", "Ge -2.014 10.002 16.294", "Ge -4.317 8.010 7.882", "Ge -3.966 10.017 9.212", "Ge -1.964 5.999 10.626", "Ge -2.017 8.004 12.040", "Ge -0.011 3.987 13.457", "Ge -0.006 5.993 14.875", "Ge -6.027 5.989 16.294", "Ge 3.709 8.010 7.882", "Ge 0.047 1.990 9.212", "Ge -1.964 10.012 10.626", "Ge -6.030 3.991 12.040", "Ge -0.011 8.000 13.457", "Ge -0.007 10.006 14.875", "Ge 1.999 5.989 16.294", "Ge -0.304 3.997 7.882", "Ge 0.047 6.003 9.212", "Ge -5.977 5.999 10.626", "Ge 1.996 3.991 12.040", "Ge -4.024 3.987 13.457", "Ge -4.020 5.993 14.875", "Ge -2.014 1.976 16.294", "Ge -0.304 8.010 7.882", "Ge -3.966 1.990 9.212", "Ge 2.049 5.999 10.626", "Ge 1.996 8.004 12.040", "Ge -4.024 8.000 13.457", "Ge -4.020 10.006 14.875", "Ge -2.014 5.989 16.293", "H -5.823 3.997 7.618", "H -3.665 3.997 6.499", "H -3.666 8.010 6.499", "H -5.823 8.010 7.618", "H 2.203 8.009 7.618", "H -7.678 3.997 6.499", "H 0.348 3.996 6.499", "H -1.811 3.996 7.617", "H -1.810 8.010 7.617", "H 0.349 8.010 6.499", "Ge -6.029 3.981 17.712", "Ge -0.010 7.990 19.131", "Ge -0.012 9.996 20.549", "Ge 1.994 5.978 21.970", "Ge 1.992 7.984 23.388", "Ge -4.026 7.981 24.806", "Ge -4.034 9.986 26.225", "Ge -2.026 5.967 27.646", "Ge -2.039 7.977 29.057", "Ge -0.018 3.959 30.507", "Ge -6.029 7.994 17.712", "Ge -4.023 3.978 19.131", "Ge -4.024 5.983 20.551", "Ge -2.019 1.966 21.969", "Ge -2.021 3.970 23.389", "Ge -4.029 11.993 24.807", "Ge -0.015 1.958 26.228", "Ge -2.027 9.984 27.640", "Ge -6.029 3.962 29.059", "Ge -0.037 7.971 30.469", "Ge 1.997 7.994 17.712", "Ge -4.023 7.990 19.131", "Ge -4.024 9.995 20.550", "Ge -2.018 5.979 21.970", "Ge -2.018 7.984 23.389", "Ge -0.015 3.966 24.808", "Ge -0.016 5.970 26.229", "Ge -6.032 5.970 27.646", "Ge -6.039 7.967 29.079", "Ge -4.024 3.947 30.486", "Ge -2.016 3.981 17.712", "Ge -4.023 12.003 19.132", "Ge -0.012 1.969 20.550", "Ge -2.018 9.991 21.969", "Ge -6.035 3.970 23.388", "Ge -0.012 7.979 24.810", "Ge -0.015 9.986 26.227", "Ge 1.988 5.962 27.651", "Ge 1.982 7.971 29.062", "Ge -4.032 7.964 30.499", "Ge -2.016 7.994 17.712", "Ge -0.010 3.977 19.131", "Ge -0.011 5.982 20.550", "Ge -6.032 5.978 21.970", "Ge -6.034 7.983 23.389", "Ge -4.029 3.967 24.806", "Ge -4.029 5.973 26.224", "Ge -2.022 1.956 27.648", "Ge -2.017 3.962 29.071", "Ge -4.028 11.987 30.464", "Ge -0.032 5.986 31.910", "Ge -6.047 5.957 33.312", "Ge 1.991 4.018 34.624", "Ge -4.049 3.916 36.142", "Ge -4.719 6.048 37.389", "Ge -0.024 9.960 31.902", "Ge 1.990 6.049 33.304", "Ge 2.012 7.977 34.866", "Ge -4.094 8.034 36.069", "Ge -3.967 9.870 37.718", "Ge -4.025 5.943 31.916", "Ge -2.043 1.895 33.338", "Ge -2.008 3.875 34.761", "Ge -7.987 3.949 36.325", "Ge 0.756 1.973 37.610", "Ge -4.032 9.994 31.890", "Ge -2.023 5.924 33.357", "Ge -2.033 7.957 34.742", "Ge 0.058 3.893 36.109", "Ge -0.513 5.853 37.515", "Ge -0.033 1.931 31.909", "Ge -2.032 9.963 33.314", "Ge -6.081 3.941 34.744", "Ge -0.066 7.957 36.217", "Ge -0.349 9.992 37.708", "Ti -0.104 3.799 39.410", "Ti -3.122 2.643 40.795", "Ge -3.344 7.179 39.481", "Ge -5.120 4.201 39.713", "Ge -3.926 11.253 40.800", "Ge -6.388 6.273 40.603", "Ti 1.899 7.735 42.138", "Ti -1.071 6.710 43.168", "Ge -5.520 3.030 42.049", "Ge -2.791 8.392 42.021", "Ge -5.817 7.319 43.229", "Ge -4.467 10.006 43.280", "Ti -0.117 3.671 44.441", "Ge -3.454 6.996 44.465", "Ge -4.804 4.386 44.487", "Ti -2.169 9.731 39.636", "Ti -5.095 8.683 40.749", "Ge 2.044 8.174 39.573", "Ge 1.689 5.818 38.719", "Ge -1.711 5.355 40.888", "Ge -0.407 8.173 40.784", "Ti -4.143 5.704 41.904", "Ti -7.193 4.683 43.226", "Ge 0.634 5.060 41.947", "Ge -0.739 2.299 41.864", "Ge 0.192 9.408 43.248", "Ge -2.472 3.977 43.217", "Ti -2.128 9.707 44.520", "Ge -1.467 1.008 44.508", "Ge 1.216 6.371 44.518", "P -2.070 2.345 38.597", "Ti -2.755 4.787 38.633", "Ti -3.142 2.691 45.735", "Ge -3.804 11.384 45.738", "Ge -6.502 6.028 45.736", "Ti 1.879 7.697 46.969", "Ti -1.131 6.685 48.203", "Ge -5.475 3.026 46.975", "Ge -2.813 8.340 46.977", "Ge -5.812 7.352 48.215", "Ge -4.467 10.028 48.205", "Ti -0.127 3.674 49.462", "Ti -3.136 2.673 50.706", "Ge -3.469 6.990 49.465", "Ge -4.808 4.375 49.461", "Ge -3.781 11.355 50.738", "Ge -6.508 6.021 50.735", "Ti 1.878 7.686 51.924", "Ti -1.133 6.675 53.171", "Ge -5.410 3.096 51.994", "Ge -2.870 8.261 51.999", "Ge -5.812 7.353 53.171", "Ge -4.481 10.014 53.172", "Ti -0.128 3.669 54.413", "Ge -3.476 7.004 54.413", "Ge -4.807 4.343 54.413", "Ti -5.137 8.674 45.726", "Ge -1.772 5.333 45.716", "Ge -0.468 8.045 45.750", "Ti -4.130 5.689 46.949", "Ti -7.150 4.685 48.214", "Ge 0.556 5.020 46.983", "Ge -0.804 2.341 46.986", "Ge 0.199 9.373 48.215", "Ge -2.463 4.018 48.211", "Ti -2.136 9.691 49.461", "Ti -5.142 8.692 50.707", "Ge -1.470 0.967 49.458", "Ge 1.214 6.387 49.457", "Ge -1.771 5.336 50.737", "Ge -0.492 8.026 50.737", "Ti -4.140 5.677 51.929", "Ti -7.153 4.669 53.171", "Ge 0.607 5.100 51.990", "Ge -0.863 2.241 51.997", "Ge 0.208 9.360 53.171", "Ge -2.475 3.995 53.172", "Ti -2.135 9.689 54.413", "Ge -1.470 0.984 54.413", "Ge 1.213 6.350 54.413", "H -0.134 3.675 56.134", "H -2.142 9.676 56.134"]}, "notes_on_the_results": {"warnings": ["In r²SCAN the Fermi level of the clean and doped cells lies at or past a band edge of Ge. Carriers then limit the shift, which depends on the method's gap and the slab's thickness.", "In r²SCAN a site about halfway to the interior of Ge differs from the like site there by −0.22 eV, so that reference depends on its depth or its neighbours."]}, "run_times": ["r²SCAN relaxation in our DFT code, 34 runs (202 to 203 atoms): 523 to 1,354 s each on 32 vCPUs (AMD EPYC).", "search of the dopant's sites with the learned potential PET-MAD (202 atoms): 538 s on 16 vCPUs (Intel Xeon).", "r²SCAN single point in our DFT code, 14 runs (2 to 202 atoms): 5 to 397 s each on 16 vCPUs (AMD EPYC).", "r²SCAN single point in our DFT code, 13 runs (202 atoms): 296 to 1,649 s each on 32 vCPUs (AMD EPYC).", "run in our DFT code that needed a larger machine (202 atoms): 1,559 s on 32 vCPUs (AMD EPYC).", "r²SCAN single point in our DFT code (202 atoms): 1,355 s on 60 vCPUs (AMD EPYC).", "HSE06 single point in our DFT code, 12 runs (202 atoms): 308 to 951 s each on 60 vCPUs (AMD EPYC, Intel Xeon).", "run in our DFT code that needed a larger machine (202 atoms): 446 s on 60 vCPUs (AMD EPYC).", "r²SCAN band edges of a bulk crystal in our DFT code, 2 runs (2 atoms): 6 to 7 s each on 16 vCPUs (AMD EPYC).", "HSE06 band edges of a bulk crystal in our DFT code (2 atoms): 9 s on 16 vCPUs (AMD EPYC)."]}